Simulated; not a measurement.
{"formula": "NaAgCuF6", "space_group": "P4_2nm", "property": "relaxed structure and formation energy", "method": {"name": "r²SCAN", "program": "dft", "known_error": "On oxides and halides in our tests, it missed measured formation enthalpies by 0.07 eV per atom and volumes by 1% on average. Its competing phases and elements may have used any of our builds. Put on one zero, their energies agreed within 0.13 meV per atom in nine of ten, but about one magnetic run in fifty ended in another state."}, "notes": ["A learned potential took the relaxation's first steps, and DFT finished it. No distortion of lower symmetry was looked for, except any that an order of spins or orbitals brings, so the crystal may be unstable against one.", "The hull is built from a list of measured and predicted phases of these elements, in the same method. Most of those were relaxed by a learned potential and then loosely by DFT, which in a few left the potential's cell as it was.", "In our tests the cohesive energies of 22 transition metals missed by 0.4 eV per atom on average, and a compound carries its elements' errors in proportion.", "A label such as F1 counts that element's sites, in the structure's order.", "The formation energy is relative to bcc Na, fcc Ag, fcc Cu and F₂ molecules.", "Our list of phases has no other structure of this formula, so none was compared.", "r²SCAN can choose the wrong magnetic order, or give one to a crystal that really has none."], "caution": "Some of these results are doubtful; see the notes after them.", "structure": {"cell": {"a": 4.83, "c": 9.896}, "sites": [["Na", "2a", 0, 0, 0], ["Ag", "2a", 0, 0, 0.3272], ["Cu", "2a", 0, 0, 0.6651], ["F", "4c", 0.1821, 0.1821, 0.5228], ["F", "4c", 0.1949, 0.1949, 0.8099], ["F", "4c", 0.2269, 0.2269, 0.1677]], "relaxed_in": "r²SCAN", "before_relaxation": {"source": "a calculated one from the Alexandria database", "space_group": "P4_2nm", "cell": {"a": 4.964, "c": 9.916}, "sites": [["Na", "2a", 0, 0, 0], ["Ag", "2a", 0, 0, 0.3286], ["Cu", "2a", 0, 0, 0.6664], ["F", "4c", 0.1794, 0.1794, 0.5176], ["F", "4c", 0.1915, 0.1915, 0.8074], ["F", "4c", 0.2256, 0.2256, 0.1744]]}}, "values": {"formation_energy_eV_per_atom": -1.862, "energy_above_hull_meV_per_atom": 21, "cohesive_energy_eV_per_atom": 3.32, "band_gap_eV": 0.31, "gap_is_direct": false, "least_direct_gap_eV": 0.44, "density_g_per_cm3": 4.44, "volume_Å3_per_atom": 12.82, "magnetic_order": "antiferromagnetic", "kind_of_order_is_decided_in_this_method": true, "net_moment_μB_per_formula_unit": 0.0, "dimensions_of_bonding": 3, "is_polar": true, "nearest_neighbours_Å": {"Cu–F": 1.87, "Ag–F": 2.09, "Na–F": 2.18}, "neighbours": {"Na": "6 F (2 at 2.18, 2 at 2.27 and 2 at 2.30 Å) [NaF₆ octahedron, angles 71 to 102°]", "Ag": "6 F (2 at 2.09, 2 at 2.21 and 2 at 2.30 Å) [AgF₆ octahedron, uneven bonds, angles 65 to 103°]", "Cu": "6 F (2 at 1.87, 2 at 1.88 and 2 at 1.96 Å) [CuF₆ octahedron, angles 83 to 96°]", "F1": "1 Cu at 1.88 Å, 1 Na at 2.18 Å and 1 Ag at 2.30 Å", "F2": "1 Cu at 1.96 Å, 1 Ag at 2.09 Å and 1 Na at 2.30 Å", "F3": "1 Cu at 1.87 Å, 1 Ag at 2.21 Å and 1 Na at 2.27 Å"}, "shortest_distances_of_other_pairs_Å": {"Na–Ag": 3.24, "Na–Cu": 3.31, "Ag–Cu": 3.34}, "lowest_mixture_of_other_formulas": [{"formula": "Na2Cu2F7", "space_group": "Imma", "share_of_atoms": 0.367, "formation_energy_eV_per_atom": -2.257, "structure_is_from": "Alexandria"}, {"formula": "NaAgF4", "space_group": "I4/mcm", "share_of_atoms": 0.267, "formation_energy_eV_per_atom": -1.89, "structure_is_from": "the Materials Project"}, {"formula": "AgCuF5", "space_group": "P-1", "share_of_atoms": 0.233, "formation_energy_eV_per_atom": -1.526, "structure_is_by_analogy": true}, {"formula": "Ag3CuF8", "space_group": "R-3m", "share_of_atoms": 0.133, "formation_energy_eV_per_atom": -1.467, "structure_is_by_analogy": true}], "energy_above_that_mixture_meV_per_atom": 21}, "notes_on_the_results": {"notes": ["Through its 6 F, Na shares edges with 1 Ag and 1 Cu, and corners with 4 Ag and 4 Cu. Through its 6 F, Ag shares edges with 1 Na and 1 Cu, and corners with 4 Na and 4 Cu. Through its 6 F, Cu shares edges with 1 Na and 1 Ag, and corners with 4 Na and 4 Ag.", "The band gap is indirect, from R to M. The least direct gap lies at a point near k = (0.35, 0.35, 0.5). Here k is in the reciprocal axes of the conventional cell.", "Without a U, the gap in r²SCAN of a compound with moments on an open d shell can be several times too narrow."]}, "run_times": {"relaxation_and_ground_state": ["The learned potential PET-MAD, first guess at the structure, which DFT may not use (18 atoms): 12 s on 4 vCPUs (Intel Xeon).", "r²SCAN single point, 2 runs (18 atoms, spin-polarised): 79 s (72 k-points, light settings) and 97 s (75 k-points) on 4 vCPUs (Intel Xeon).", "r²SCAN relaxation (18 atoms, 192 k-points, spin-polarised, 7 steps): 58 s on 16 vCPUs (Intel Xeon).", "r²SCAN single point, 12 runs (spin-polarised): from 6 s (36 atoms, 36 k-points, light settings) to 46 s (36 atoms, 54 k-points, light settings) on 16 vCPUs, summing to 4.2 min.", "r²SCAN single point, 8 runs (18 atoms, light settings): from 17 s (72 k-points) to 65 s (72 k-points, spin-polarised) on 4 vCPUs (Intel Xeon), summing to 5.9 min.", "r²SCAN single point with band energies, 3 runs (18 atoms, 192 k-points, spin-polarised): from 11 s (bands at 22 k-points) to 48 s (bands at 57 k-points) on 16 vCPUs, summing to 78 s.", "Together these used 2.3 vCPU-hours."]}}